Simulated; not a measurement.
{"formula": "BaGaSn", "space_group": "P6_3/mmc", "property": "orbital make-up of the electronic states", "method": {"name": "r²SCAN, with Löwdin's projections of the states", "program": "our DFT code", "known_error": "In our tests on 61 crystals, our DFT code and VASP agreed within 0.05 eV on a centre and 1 point on a share nine times in ten, but another choice of orbitals often changes a share by 10 to 60% of itself, and typically moves a centre by 0.1 eV, or by 0.3 for an early metal's d and 0.7 for a metal's p."}, "notes": ["Our DFT code projects the states on free atoms' orbitals, made orthogonal by Löwdin's method, and our own script averages over energy, so counts and shares are approximate.", "A shell's centre is the mean energy of the middle 80% of its filled states, over all its element's atoms, and its marks are the means around their 10% and 90% points. Its count includes its share of the bonds, so a formally empty shell has one too.", "Energies are from the Fermi level, and states are counted down to −17 eV. A shell may have gaps between its marks, so its centre is a mean and needn't be a level. Weight in a distant band can pull a mark far out, and the centre too.", "Densities of states are of both spins, and are converged to about 5%, except beside narrow peaks and in dips. Those at the Fermi level are averaged over about 0.1 eV, so beside a steep edge they take in its tail.", "The rest of the states lies in shells that aren't named, such as most elements' outer s, or in no orbital, as between the atoms. Most metals' empty p shells aren't projected on, so their neighbours' counts and shares take in part of that weight.", "The empty d shell of Ba is projected on for the shares, and not for the counts.", "The d shell of Ba is wide enough to take in part of the neighbours' states, so its weight at the Fermi level can be too high.", "These states are calculated without spin–orbit coupling, which would split Ba 5p and Sn 5p."], "caution": "The crystal's structure or ground state is in some doubt; see the notes after the results.", "structure": {"cell": {"a": 4.619, "c": 20.735}, "sites": [["Ba", "2a", 0, 0, 0], ["Ba", "2b", 0, 0, 0.25], ["Ga", "4f", "1/3", "2/3", 0.1475], ["Sn", "4f", "1/3", "2/3", 0.6161]], "relaxed_in": "r²SCAN", "starting_structure": "a calculated one from the Alexandria database"}, "values": {"filled_shells": {"Ba 5p": {"electrons_per_atom": 6.0, "centre_eV": -13.9, "lower_mark_eV": -14.2, "upper_mark_eV": -13.3}, "Ga 4s": {"electrons_per_atom": 1.3, "centre_eV": -6.37, "lower_mark_eV": -8.9, "upper_mark_eV": -3.0}, "Ga 4p": {"electrons_per_atom": 2.5, "centre_eV": -2.64, "lower_mark_eV": -8.3, "upper_mark_eV": -0.6}, "Sn 5s": {"electrons_per_atom": 1.4, "centre_eV": -7.51, "lower_mark_eV": -9.0, "upper_mark_eV": -4.0}, "Sn 5p": {"electrons_per_atom": 3.2, "centre_eV": -2.36, "lower_mark_eV": -6.5, "upper_mark_eV": -0.9}}, "states_at_the_fermi_level_per_eV_per_atom": 0.44, "mean_states_per_eV_per_atom_in_ranges_from_the_fermi_level": {"−1.5 to 0 eV": 0.45, "−0.3 to 0 eV": 0.39, "0 to 0.3 eV": 0.4, "0 to 1.5 eV": 0.42}, "shares_at_the_fermi_level_percent": {"Ba 5d": 47, "Ga 4p": 25, "Sn 5p": 19, "Ga 4s": 3, "Sn 5s": 1, "the rest": 6}, "states_at_the_fermi_level_per_eV_per_atom_of_its_element": {"Ba 5d": 0.62, "Ga 4s": 0.042, "Ga 4p": 0.33, "Sn 5s": 0.012, "Sn 5p": 0.25}}, "ground_state": {"method": "r²SCAN", "program": "our DFT code", "energy_above_hull_meV_per_atom": 0, "magnetic_order": "none"}, "notes_on_the_results": {"notes": ["Within 1.5 eV of the Fermi level the density of states, per eV and atom and averaged over about 0.1 eV, is highest (1.24) at the lower end of that range. Within 1.5 eV of the Fermi level it is lowest (0.22) at −0.40 eV.", "The remaining notes are on the crystal's structure and ground state.", "Learned potentials relaxed some other structures of this formula and put them higher, and DFT didn't calculate them, so one may still be lower."]}, "run_times": {"this_property": ["Our DFT code, r²SCAN single point with density of states, 2 runs (12 atoms, 243 k-points, 1,024-point k-mesh for the density of states): 25 to 29 s each on 16 vCPUs (AMD EPYC).", "Of these, the runs added for the analysis of the shells (methods run: r²SCAN) used 6.7 vCPU-minutes.", "Of these, the runs added for the analysis of the Fermi level (methods run: r²SCAN) used 7.7 vCPU-minutes.", "A calculation may also rest on runs that weren't added for it."]}}